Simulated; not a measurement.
{"material": "amorphous Zr₄₇Si₂₉Y₂₄ oxide", "nominal_atomic_percent": {"O": 65.28, "Si": 10.07, "Y": 8.33, "Zr": 16.32}, "how_its_cells_were_made": "The learned potential PET-MAD-S 1.6 cooled 6 melts of about 98 atoms (starting temperature 4100 to 4400 K) at 90 to 97 K/ps, with its pressure corrected to DFT's, to 45% of their starting temperature, and then to 300 K in a few ps. VASP, in r²SCAN+rVV10 without spin, then relaxed each glass's atoms and volume at 0 K. Springs kept the hot anions from pairing. So fast a quench leaves more disorder than a real glass has, and the composition may really crystallise or unmix.", "cell": "Number 1 of 6. One cell's values scatter about the glass's.", "atoms_in_the_cell": {"O": 64, "Si": 10, "Y": 8, "Zr": 16}, "structure": {"method": "A learned potential's quench, last relaxed in r²SCAN+rVV10 by our DFT code.", "cubic_cell_side_angstrom": 10.84, "positions_angstrom": {"O": [[3.27, 0.38, 4.04], [1.6, 2.95, 4.0], [9.74, 2.46, 2.8], [9.28, 7.84, 8.68], [4.09, 2.19, 9.85], [9.0, 0.52, 4.7], [3.52, 7.71, 10.4], [4.56, 6.14, 2.34], [10.05, 2.16, 0.14], [5.46, 3.82, 7.66], [2.14, 6.33, 5.12], [8.53, 4.04, 1.21], [10.8, 5.44, 4.11], [5.85, 7.42, 4.61], [2.09, 0.62, 10.59], [9.69, 8.82, 4.54], [7.54, 8.71, 10.47], [2.99, 0.49, 8.12], [4.74, 9.99, 5.71], [6.96, 6.03, 0.59], [0.95, 6.12, 9.54], [3.2, 8.78, 3.39], [3.31, 4.02, 6.45], [6.38, 1.25, 1.14], [5.33, 8.34, 1.4], [9.94, 7.27, 1.01], [5.88, 10.61, 3.28], [8.46, 10.83, 1.92], [7.39, 3.31, 4.42], [0.83, 10.7, 3.34], [6.08, 8.71, 8.03], [2.04, 6.21, 1.31], [4.51, 4.16, 3.99], [0.63, 4.55, 7.21], [3.47, 5.43, 8.87], [7.31, 4.92, 6.31], [1.64, 2.74, 9.04], [8.1, 5.87, 3.44], [9.13, 5.24, 9.34], [3.44, 3.88, 1.39], [9.84, 10.02, 6.88], [8.85, 3.0, 7.89], [7.6, 9.35, 6.1], [4.78, 6.18, 6.71], [1.72, 9.25, 5.32], [6.72, 3.58, 10.2], [0.66, 7.78, 3.15], [10.56, 0.81, 8.8], [5.4, 10.3, 10.22], [6.89, 6.29, 8.74], [1.35, 9.18, 9.39], [7.76, 8.47, 2.33], [5.45, 1.6, 5.03], [1.84, 9.21, 1.16], [9.45, 6.41, 6.13], [6.02, 4.01, 1.94], [10.24, 3.24, 5.49], [0.77, 1.25, 6.27], [0.86, 7.6, 7.21], [0.29, 4.2, 1.2], [3.38, 8.6, 7.55], [8.21, 0.53, 9.97], [6.25, 0.73, 8.06], [10.55, 10.39, 0.22]], "Si": [[2.7, 1.52, 9.36], [9.89, 3.18, 1.36], [9.78, 0.78, 10.23], [1.32, 10.05, 10.76], [2.19, 9.99, 3.91], [7.03, 4.39, 0.75], [4.85, 0.19, 4.45], [4.19, 4.89, 7.51], [4.5, 4.5, 2.39], [8.98, 9.93, 5.5]], "Y": [[1.12, 10.12, 7.34], [3.79, 7.78, 5.44], [9.92, 9.28, 2.31], [6.95, 7.2, 6.53], [5.63, 7.71, 9.95], [7.49, 1.45, 3.2], [8.06, 9.82, 8.36], [2.18, 4.41, 10.61]], "Zr": [[6.69, 9.98, 1.25], [1.59, 4.38, 5.34], [7.44, 4.35, 8.36], [0.28, 6.11, 2.14], [8.63, 6.99, 10.37], [4.8, 10.26, 7.73], [0.28, 7.42, 5.12], [6.56, 7.02, 2.81], [10.75, 2.57, 7.57], [5.68, 3.53, 5.45], [5.97, 1.42, 10.06], [10.42, 6.16, 8.02], [2.34, 7.41, 8.84], [8.85, 4.71, 4.86], [3.31, 7.79, 1.6], [0.16, 1.66, 4.32]]}}, "density": {"method": "The volume that VASP's r²SCAN+rVV10 gave after the learned potential's quench.", "known_error": "It was 4% from the measured density (root mean square) in 45 oxide glasses and dense films.", "g_per_cm3": 4.53}, "thermal_conductivity": {"method": "Calculated by the harmonic theory of Allen and Feldman, in r²SCAN+rVV10 without spin, by our plane-wave PAW DFT code. That relaxed the cell's atoms again at its volume, to 0.003 eV/Å, and found its force constants by perturbation theory, at 500 eV and Γ. They were interpolated to 4×4×4 wavevectors, with the long-ranged forces of the Born charges. A mode's diffusivity sums its couplings to the others by the heat flux, and we gave that sum's delta function a Gaussian's standard deviation of 1.2 meV, which is four spacings of the lower half of the modes. The modes have Bose–Einstein statistics, and the structure is frozen at every temperature. Anharmonicity, the long free paths of sound waves, any electrons' heat and a film's interfaces are left out.", "known_error": "It usually reads low, and it failed its check on films. For about 55 bulk oxide glasses at room temperature, it gave a median 0.8 of the measured value, and 0.65 to 1.1 for eight in ten. About a quarter of those were measured as diffusivities, which we multiplied by our own heat capacities. For 19 oxide and nitride films the median was 0.8 too, but that range was 0.5 to 1.6, and it predicted the changes between one laboratory's films no better than assuming none. In–Zn and In–Ga–Zn oxides read 0.45 to 0.75, and no oxide of Hf or Zr could be checked. Other temperatures are nearly unchecked, and the cold values can be much lower still, as Si₃N₄'s was at 100 K.", "at_300_k_w_per_m_k": 0.859, "along_x_y_and_z_at_300_k_w_per_m_k": [0.855, 0.793, 0.927], "by_temperature_w_per_m_k": {"100 K": 0.438, "150 K": 0.605, "200 K": 0.72, "250 K": 0.801, "300 K": 0.859, "400 K": 0.932, "500 K": 0.974, "600 K": 1.0}}, "dielectric_response": {"method": "Perturbation theory in r²SCAN+rVV10 by our DFT code, on a shifted 2×2×2 mesh, with the ions' part from the harmonic modes at Γ. One soft mode can dominate that part in a cell.", "known_error": "These weren't themselves checked against measurements. In 356 oxide cells both constants were a median 2% above those of a method in VASP, whose static constant erred by about 25% against measured oxides. That one was 1.6 to 1.8 times too high for five of nine films with much La or Zr, and only 0.4 to 0.6 of the four highest measured constants, those of Nb₂O₅, SrTa₂O₆, LaLuO₃ and a bismuth borate.", "electronic_dielectric_constant": 3.72, "static_dielectric_constant": 15.9, "mean_born_charges_e": {"O": -2.25, "Si": 3.52, "Y": 3.86, "Zr": 4.87}}, "run_times": ["r²SCAN+rVV10 relaxation, perturbation theory with a field and Allen–Feldman sums in our DFT code (98 atoms): 703 s on 16 vCPUs (Intel Xeon)."]}